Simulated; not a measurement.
{"material": "amorphous SiO₂/largely crystalline HfO₂ with an oxide layer of 50% Ba and 50% Mg", "family": "dipole layers between amorphous silica and largely crystalline hafnia", "design": {"dopant": "Ba", "codopant": "Mg", "share": 50}, "added_cations_1e14_per_cm2": {"Ba": 3.63, "Mg": 3.63}, "method": "Learned potentials made this structure. NEP89 quenched the two films, and PET-MAD relaxed them, and then, with every mass set to 25 u, melted the middle of the stack at 5000 K, held it at 3200 K for 4.5 ps, cooled it to 1400 K in 9 ps and then to 100 K, and relaxed it. r²SCAN at 500 eV (PAW, Γ point, dipole correction) then relaxed it for up to 12 steps, towards 0.12 eV/Å. Atoms tagged 0 stayed where the potentials put them, and those tagged 2 moved as one body. The undoped stacks' and crystalline oxides' values were calculated beforehand in the DFT code, with the same PAW files. A threshold shift is the vacuum step of a blank, which is the same stack with a layer of HfO₂, less this stack's.", "check_against_measurements": "This method missed its check: for six elements, differences between mean shifts were 0.32 V off, where 0.25 was allowed and predicting no change gives 0.44. That supports a large change's direction, and not its size. The other quantities are unchecked. No measured shift was compared for Ba.", "limits": "There is no silicon channel, gate metal or fixed charge, and the layer was put at the interface by hand. The potentials have no explicit long-range electrostatics. PET-MAD's energies favour large dipoles more than r²SCAN's do, so it probably exaggerates differences between layers. The slab's free faces can set its gap. The melt's height is fixed by an assumed volume for each oxide, which the added thickness mostly repeats.", "note": "This is one small glass. Its step scatters from glass to glass by 0.6 to 1.2 V, depending on the layer, so only the mean of many is a prediction. A state's shares are as the DFT code divides it among the atoms, and another division would give other shares.", "zero_of_the_shifts": "The blank only adds HfO₂ to HfO₂, which should shift nothing, yet its vacuum step lies 0.26 ± 0.05 V from that of the stack with no layer, for an unknown cause. So the zero of these shifts is unsure by about that much, and those from the blank were mostly more negative than the measured ones.", "threshold_shift_of_all_cells_V": {"mean": -0.983, "standard_error": 0.074, "cells": 128, "mean_from_the_stack_with_no_layer": -0.718}, "r2SCAN": {"vacuum_step_hafnia_less_silica_eV": -0.029, "slab_gap_eV": 3.825, "highest_filled_state_shares": {"O": 0.93, "Si": 0.0, "Hf": 0.03, "Ba": 0.03, "Mg": 0.02}, "lowest_empty_state_shares": {"O": 0.66, "Si": 0.27, "Hf": 0.01, "Ba": 0.04, "Mg": 0.02}, "threshold_shift_V": -1.52, "largest_force_left_eV_per_angstrom": 0.071, "dopants": {"Ba": {"effective_coordination_number": 6.52, "oxygen_bond_angstrom": 2.763, "share_of_its_oxygens_on_Si": 0.64, "share_of_its_oxygens_on_Hf": 0.41}, "Mg": {"effective_coordination_number": 4.44, "oxygen_bond_angstrom": 2.016, "share_of_its_oxygens_on_Si": 0.4, "share_of_its_oxygens_on_Hf": 0.6}}, "Si_O_Si_bridges": 41, "oxygens_on_one_Si": 14, "O_O_bonds": 0}, "structure_from_the_learned_potentials": {"cell_angstrom": [10.5, 10.5, 29.0], "elements": "O O Si O O O O O O O Si O O O Si Si O O Si Si O O Si Si O O Si O Si Si O Si Si Si Si Si O Si Si O Si O Si O O O O O Si O O O O O O Si O O O O O O O Si O O Si O O O O O Hf O O Hf O O O O O Hf Hf Hf O Hf O O O O Hf O O O Hf O O Hf Hf O O O O O O O Hf O O O Hf Hf Hf O O O O O O O O Hf O O O Hf Hf Hf O Hf O Hf O O Hf O O O O Hf Hf Hf O O Ba Mg Ba Mg O Ba O Ba O O Mg O O O O Mg", "tags": "0101110100101101000010010111110001110000000001010000111101111101111110002112122122111122222122111122112112122111211221212211211212222112112212211111111111111111", "positions_angstrom": [[8.918, 8.432, 8.457], [3.525, 0.821, 12.035], [9.775, 1.052, 7.223], [7.393, 9.454, 10.04], [4.199, 7.074, 16.207], [5.692, 0.313, 11.164], [4.837, 8.443, 8.055], [10.445, 7.071, 13.456], [6.283, 1.078, 8.67], [0.777, 1.049, 6.636], [6.612, 3.599, 16.862], [5.702, 6.305, 5.626], [0.994, 0.513, 11.291], [4.737, 6.712, 10.051], [7.134, 6.383, 6.498], [2.016, 1.251, 12.404], [3.78, 4.45, 5.371], [2.109, 9.531, 5.511], [1.842, 8.138, 6.352], [5.511, 2.351, 8.025], [7.363, 3.019, 15.589], [2.535, 3.349, 7.325], [4.111, 5.93, 6.022], [7.93, 5.037, 10.196], [6.579, 3.515, 7.802], [7.452, 7.825, 13.841], [0.472, 1.451, 10.016], [3.98, 4.653, 11.671], [2.684, 7.3, 15.649], [8.558, 8.274, 10.031], [4.159, 5.885, 7.646], [8.142, 3.76, 7.524], [2.794, 3.078, 8.894], [8.832, 2.664, 11.614], [2.421, 4.266, 11.522], [0.987, 5.867, 13.774], [8.94, 2.442, 6.924], [2.239, 0.499, 6.209], [9.228, 8.556, 6.866], [8.087, 7.658, 6.097], [5.133, 6.892, 8.489], [8.111, 5.044, 6.499], [3.501, 2.99, 6.06], [4.367, 2.756, 9.094], [4.866, 2.257, 6.55], [10.228, 2.638, 10.789], [2.849, 6.98, 5.703], [6.326, 4.768, 10.296], [3.508, 9.333, 8.384], [3.264, 0.193, 7.49], [6.653, 6.576, 8.041], [2.259, 8.384, 7.921], [8.234, 6.642, 10.234], [9.553, 8.644, 11.234], [1.423, 5.362, 12.194], [4.268, 10.076, 11.337], [0.204, 7.961, 6.409], [2.254, 4.251, 9.887], [7.819, 1.643, 10.766], [5.843, 6.218, 12.502], [4.2, 8.757, 12.192], [1.766, 0.706, 13.87], [8.663, 4.085, 9.035], [6.891, 0.496, 10.088], [3.468, 9.726, 9.936], [8.459, 4.283, 11.551], [5.227, 5.595, 11.197], [1.862, 1.821, 9.302], [8.8, 2.27, 13.135], [9.102, 10.183, 6.614], [2.8, 1.732, 5.278], [9.939, 0.973, 8.843], [10.268, 8.039, 23.295], [5.067, 10.184, 19.839], [10.273, 5.608, 18.157], [6.768, 2.792, 23.298], [1.533, 5.26, 20.138], [1.521, 4.085, 23.67], [3.268, 1.316, 21.908], [5.086, 4.763, 19.805], [10.266, 9.291, 21.712], [3.268, 2.79, 23.296], [7.244, 8.855, 15.617], [10.223, 9.605, 19.518], [2.981, 4.983, 17.982], [7.147, 3.717, 19.683], [8.518, 1.646, 23.722], [3.268, 6.567, 21.91], [6.769, 6.566, 21.91], [8.516, 9.335, 23.67], [8.518, 5.454, 22.197], [8.376, 10.399, 20.12], [10.269, 6.569, 21.906], [1.517, 1.644, 23.72], [3.028, 0.185, 15.526], [5.55, 9.393, 14.756], [3.66, 7.381, 19.034], [10.341, 3.978, 19.509], [3.268, 8.04, 23.297], [5.018, 1.644, 23.721], [8.816, 8.215, 18.996], [0.421, 3.146, 17.677], [10.267, 1.318, 21.909], [1.581, 0.128, 20.07], [6.434, 7.17, 18.724], [5.018, 6.894, 23.722], [8.433, 6.445, 18.163], [6.767, 9.29, 21.713], [10.267, 4.041, 21.715], [8.569, 10.014, 14.756], [6.924, 9.091, 19.452], [1.561, 1.474, 18.313], [6.769, 8.039, 23.297], [1.221, 8.27, 19.32], [0.406, 4.732, 14.75], [5.014, 4.085, 23.67], [8.514, 4.086, 23.672], [3.638, 2.134, 18.736], [6.768, 1.317, 21.91], [4.734, 1.157, 15.999], [8.52, 6.894, 23.722], [5.018, 0.204, 22.197], [8.004, 7.094, 16.359], [1.433, 2.752, 19.921], [3.268, 4.04, 21.712], [3.153, 3.894, 19.626], [5.04, 0.844, 17.934], [1.517, 0.204, 22.194], [6.606, 9.899, 17.618], [5.018, 5.454, 22.197], [5.017, 9.334, 23.67], [8.516, 0.205, 22.197], [6.768, 4.039, 21.714], [1.568, 6.73, 16.635], [3.05, 9.155, 19.537], [1.516, 9.335, 23.668], [8.768, 2.713, 19.744], [8.442, 5.298, 20.077], [3.268, 9.289, 21.712], [10.268, 2.79, 23.298], [4.758, 6.109, 17.881], [1.517, 5.455, 22.197], [1.517, 6.894, 23.722], [10.463, 0.289, 17.985], [9.932, 1.703, 15.477], [0.968, 4.827, 16.669], [6.427, 1.263, 13.892], [1.667, 6.554, 18.617], [7.61, 4.54, 17.809], [8.041, 5.375, 14.131], [5.395, 4.592, 16.612], [1.619, 8.036, 11.549], [3.228, 10.206, 17.76], [2.449, 6.492, 14.204], [9.128, 8.564, 13.259], [1.885, 1.49, 16.328], [2.43, 8.848, 15.282], [6.312, 2.491, 18.096], [2.05, 2.861, 12.228], [5.534, 7.943, 13.361]]}, "structure_after_r2SCAN": {"cell_angstrom": [10.5, 10.5, 29.0], "elements": "O O Si O O O O O O O Si O O O Si Si O O Si Si O O Si Si O O Si O Si Si O Si Si Si Si Si O Si Si O Si O Si O O O O O Si O O O O O O Si O O O O O O O Si O O Si O O O O O Hf O O Hf O O O O O Hf Hf Hf O Hf O O O O Hf O O O Hf O O Hf Hf O O O O O O O Hf O O O Hf Hf Hf O O O O O O O O Hf O O O Hf Hf Hf O Hf O Hf O O Hf O O O O Hf Hf Hf O O Ba Mg Ba Mg O Ba O Ba O O Mg O O O O Mg", "tags": "0101110100101101000010010111110001110000000001010000111101111101111110002112122122111122222122111122112112122111211221212211211212222112112212211111111111111111", "positions_angstrom": [[8.918, 8.432, 8.457], [3.502, 0.783, 12.061], [9.775, 1.052, 7.223], [7.387, 9.461, 10.036], [4.213, 7.126, 16.02], [5.677, 0.343, 11.141], [4.837, 8.443, 8.055], [10.418, 7.081, 13.399], [6.283, 1.078, 8.67], [0.777, 1.049, 6.636], [6.591, 3.679, 16.733], [5.702, 6.305, 5.626], [0.985, 0.514, 11.262], [4.749, 6.709, 10.046], [7.134, 6.383, 6.498], [1.991, 1.258, 12.385], [3.78, 4.45, 5.371], [2.109, 9.531, 5.511], [1.842, 8.138, 6.352], [5.511, 2.351, 8.025], [7.341, 3.071, 15.474], [2.535, 3.349, 7.325], [4.111, 5.93, 6.022], [7.928, 5.042, 10.199], [6.579, 3.515, 7.802], [7.436, 7.874, 13.765], [0.475, 1.46, 10.003], [3.966, 4.652, 11.64], [2.694, 7.358, 15.478], [8.553, 8.282, 10.031], [4.159, 5.885, 7.646], [8.142, 3.76, 7.524], [2.794, 3.078, 8.894], [8.842, 2.672, 11.584], [2.403, 4.28, 11.48], [0.966, 5.877, 13.683], [8.94, 2.442, 6.924], [2.239, 0.499, 6.209], [9.228, 8.556, 6.866], [8.087, 7.658, 6.097], [5.133, 6.892, 8.489], [8.111, 5.044, 6.499], [3.501, 2.99, 6.06], [4.367, 2.756, 9.094], [4.866, 2.257, 6.55], [10.239, 2.662, 10.759], [2.849, 6.98, 5.703], [6.326, 4.759, 10.3], [3.508, 9.333, 8.384], [3.264, 0.193, 7.49], [6.653, 6.576, 8.041], [2.259, 8.384, 7.921], [8.218, 6.65, 10.227], [9.56, 8.669, 11.209], [1.377, 5.364, 12.109], [4.271, 10.077, 11.326], [0.204, 7.961, 6.409], [2.241, 4.264, 9.848], [7.823, 1.657, 10.732], [5.83, 6.196, 12.511], [4.222, 8.735, 12.14], [1.673, 0.734, 13.836], [8.663, 4.085, 9.035], [6.892, 0.502, 10.083], [3.462, 9.749, 9.924], [8.469, 4.29, 11.544], [5.224, 5.593, 11.195], [1.868, 1.818, 9.288], [8.812, 2.245, 13.087], [9.102, 10.183, 6.614], [2.8, 1.732, 5.278], [9.939, 0.973, 8.843], [10.254, 8.137, 23.14], [5.052, 10.278, 19.689], [10.274, 5.7, 18.008], [6.753, 2.89, 23.142], [1.53, 5.36, 19.98], [1.506, 4.183, 23.514], [3.254, 1.414, 21.752], [5.065, 4.872, 19.634], [10.252, 9.389, 21.556], [3.254, 2.888, 23.14], [7.239, 8.923, 15.545], [10.21, 9.692, 19.371], [2.97, 5.056, 17.82], [7.136, 3.798, 19.546], [8.504, 1.744, 23.566], [3.254, 6.665, 21.754], [6.755, 6.664, 21.754], [8.502, 9.433, 23.514], [8.504, 5.552, 22.041], [8.365, 10.492, 19.958], [10.255, 6.667, 21.75], [1.503, 1.742, 23.564], [3.014, 0.244, 15.471], [5.557, 9.471, 14.673], [3.638, 7.483, 18.831], [10.326, 4.077, 19.374], [3.254, 8.138, 23.141], [5.003, 1.742, 23.566], [8.804, 8.303, 18.855], [0.392, 3.224, 17.559], [10.253, 1.416, 21.754], [1.574, 0.218, 19.915], [6.422, 7.266, 18.568], [5.004, 6.992, 23.566], [8.434, 6.526, 18.042], [6.753, 9.388, 21.558], [10.253, 4.139, 21.56], [8.567, 10.061, 14.691], [6.919, 9.179, 19.319], [1.544, 1.574, 18.194], [6.755, 8.137, 23.141], [1.209, 8.354, 19.185], [0.41, 4.737, 14.655], [5.0, 4.183, 23.515], [8.5, 4.184, 23.516], [3.622, 2.212, 18.607], [6.754, 1.415, 21.754], [4.71, 1.24, 15.876], [8.506, 6.992, 23.566], [5.004, 0.302, 22.041], [8.013, 7.155, 16.234], [1.418, 2.85, 19.793], [3.253, 4.138, 21.556], [3.141, 3.985, 19.479], [5.028, 0.93, 17.808], [1.502, 0.303, 22.039], [6.598, 9.992, 17.483], [5.003, 5.553, 22.042], [5.003, 9.432, 23.514], [8.502, 0.303, 22.041], [6.753, 4.137, 21.558], [1.574, 6.802, 16.465], [3.03, 9.235, 19.399], [1.502, 9.433, 23.512], [8.753, 2.811, 19.615], [8.422, 5.391, 19.921], [3.254, 9.387, 21.557], [10.254, 2.888, 23.142], [4.758, 6.189, 17.738], [1.503, 5.553, 22.042], [1.502, 6.992, 23.566], [10.469, 0.361, 17.829], [9.913, 1.748, 15.421], [1.011, 4.872, 16.555], [6.389, 1.325, 13.796], [1.664, 6.65, 18.456], [7.596, 4.622, 17.662], [8.042, 5.428, 14.118], [5.388, 4.679, 16.452], [1.641, 8.116, 11.631], [3.224, 10.268, 17.6], [2.442, 6.522, 14.047], [9.122, 8.61, 13.23], [1.906, 1.615, 16.22], [2.452, 8.895, 15.066], [6.281, 2.58, 17.97], [2.07, 2.861, 12.175], [5.513, 7.94, 13.362]]}, "run_times": ["melt and quench of 2 cells with the learned potential PET-MAD, 64 runs (160 atoms): 2,010 to 4,848 s each on 4 vCPUs (AMD EPYC, Intel Xeon).", "r²SCAN relaxation, 128 runs (160 atoms): 110 to 1,041 s each on 16 vCPUs (AMD EPYC, Intel Xeon).", "HSE06 single point, 4 runs (160 atoms): 398 to 559 s each on 16 vCPUs (AMD EPYC)."]}